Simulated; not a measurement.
{"formula": "MgBeTe2", "space_group": "P-4m2", "property": "second-order optical susceptibility", "method": {"name": "r²SCAN perturbation theory to third order, for the electrons at low frequency with the ions held, on the structure from r²SCAN+rVV10", "program": "The DFT code, with our own scripts for the figures over directions", "known_error": "In our tests on 17 crystals with gaps over 1.5 eV in r²SCAN, a main entry was typically 15% from the one measured with infrared light and at worst 3 times it, in NaNO₂, and small entries were far rougher."}, "notes": ["The response has local fields but no excitons, and keeps r²SCAN's own gap, which is about 2.6 eV on its k-mesh, though a mesh can miss the band edges.", "d is half of χ⁽²⁾, in Voigt's notation with x, y and z along a, b and c. Symmetry, and Kleinman's at low frequency, gives the entries that aren't listed, and all change sign in the inverted crystal.", "A powder's d is Kurtz and Perry's root mean square over orientations, which ignores phase matching. The largest d is a size, without its sign.", "Miller's ratio is the powder's d over the cube of the mean linear susceptibility.", "A direction in square brackets is a lattice vector's.", "The values leave out spin–orbit coupling.", "The remaining notes are on the crystal's structure and ground state.", "The gap in r²SCAN+rVV10 is typically 20 to 30% too narrow, by our tests.", "With spin–orbit coupling a gap in r²SCAN+rVV10 is usually too narrow, so it needn't be nearer the real one than the gap without."], "values": {"powder_d_pm_per_V": 5.91, "largest_d_with_pump_and_harmonic_polarised_alike_pm_per_V": 8.07, "light_polarised_for_that_d": "along [201]", "d_pm_per_V": {"d31": -6.99}, "refractive_indices_for_light_polarised": {"across c": 2.438, "along c": 2.431}, "miller_ratio_pm_per_V": 0.049}, "structure": {"cell": {"a": 4.203, "c": 6.247}, "sites": [["Mg", "1a", 0, 0, 0], ["Be", "1c", 0.5, 0.5, 0.5], ["Te", "2g", 0, 0.5, 0.2847]], "relaxed_in": "r²SCAN+rVV10", "starting_structure": "a calculated one from the Alexandria database"}, "ground_state": {"method": "r²SCAN+rVV10", "program": "dft", "energy_above_hull_meV_per_atom": 69, "magnetic_order": "none"}, "run_times": {"this_property": ["r²SCAN DFPT Raman tensors and χ⁽²⁾ with their ground state (4 atoms, 144 k-points, 486-point k-mesh for the density and further k-points of its own for the field's response): 1.7 min on 16 vCPUs (Intel Xeon)."]}}